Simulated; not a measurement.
{"formula": "InGaSe2", "space_group": "I4/mcm", "property": "optical response and colour of a metal", "method": {"name": "r²SCAN+rVV10", "program": "dft", "known_error": "In our tests on 21 metals, its reflectance near 633 nm missed the measured one by 4 percentage points in the median, but by 19 to 28 in copper, TiN and AuAl₂, and in an earlier test by 38 in VN."}, "notes": ["The spectrum is that of independent particles, without local fields or spin–orbit coupling. The free electrons' damping isn't calculated, but taken as 0.1 eV. The transitions between bands are smeared by 0.1 eV, and their lifetimes, which would smooth peaks and dips, are left out.", "A reflectance is a flat surface's at normal incidence, and the colour is that of its mirror reflection in daylight. They and ε are means over polarisations. The film is free-standing and has that mean ε, and the sunlight is AM1.5G. The sphere is far smaller than the wavelength, and a value for a range is a mean over photon energy.", "The remaining notes are on the crystal's structure and ground state.", "A real form can lie above another if it is made at high pressure or temperature. DFT can also misrank two forms, as r²SCAN puts rutile above anatase, and hcp Co above bcc."], "caution": "Some of these results are doubtful; see the notes after them.", "structure": {"cell": {"a": 8.016, "c": 6.297}, "sites": [["In", "4a", 0, 0, 0.25], ["Ga", "4b", 0, 0.5, 0.25], ["Se", "8h", 0.1632, 0.6632, 0]], "relaxed_in": "r²SCAN+rVV10", "starting_structure": "a calculated one from the Materials Project"}, "values": {"unscreened_plasma_energy_of_free_electrons_eV": null, "polarisation_of_plasmon_and_onset": "none, as they are those of the mean ε", "lowest_plasmon_eV": null, "interband_onset_eV": 1.51, "reflectance_percent": {"450 nm": 38, "550 nm": 38, "633 nm": 38, "650 nm": 38}, "permittivity_at_633_nm": {"ε1": 14, "ε2": 6.2}, "interband_ε2": {"0.5 eV": 0.02, "0.75 eV": 0.04, "1 eV": 0.06, "1.25 eV": 0.1, "1.5 eV": 0.92, "2 eV": 6.1, "3 eV": 12, "5 eV": 11}, "colour_CIELAB": {"L*": 68, "a*": 0, "b*": -1, "C*": 1}, "sunlight_absorbed_by_an_opaque_piece_percent": 65, "daylight_through_a_10_nm_film_percent": 40, "width_of_hyperbolic_range_eV": 0.0, "absorption_of_a_small_sphere_in_water_um2_per_um3": {"400 to 700 nm": 6.3, "700 to 1350 nm": 0.33}, "mean_interband_ε2_from_800_to_2500_nm": 0.17}, "ground_state": {"method": "r²SCAN+rVV10", "program": "dft", "energy_above_hull_meV_per_atom": 86, "magnetic_order": "none"}, "notes_on_the_results": {"notes": ["In this method it is a semimetal, whose few free carriers depend on how the Fermi level is smeared. Their plasma energy comes out about 0.4 eV, which is too rough to count as a value, and the plasmon gets none either.", "Up to 8 eV, the mean ε₂ of the transitions between bands has local peaks of 13 at 3.1 eV and 15 at 4.4 eV. It first reaches 1 at 1.51 eV.", "At 633 nm, depending on the polarisation, it reflects 36% across c and 42% along c, a contrast of 6 points.", "Between 0.5 and 5 eV, a small sphere of it in water absorbs with its most prominent peak at 3.36 eV, where its cross-section for each volume is 17 μm² per μm³ and ε is 6.1 + 11i for the polarisation that absorbs most. By 5 eV that cross-section has risen further, to 48. The sphere's plasmon needs ε₁ near −3.5 and a small ε₂.", "The remaining notes are on the crystal's structure and ground state.", "Another structure of this formula, one from the Materials Project in space group I4/mcm too but with its atoms arranged differently, lies 47 meV per atom below the crystal.", "The ground state's bands, in r²SCAN+rVV10, touch or overlap only slightly, and that functional can close a real gap."]}, "run_times": {"this_property": ["r²SCAN+rVV10 single point with independent-particle optics (8 atoms, 7×7×7 k-mesh, 57 empty bands): 24 min on 4 vCPUs (AMD EPYC)."]}}